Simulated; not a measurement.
{"formula": "ZnP4", "space_group": "P4_12_12", "property": "point defect", "of": {"defect": "C on P's site", "site": ["P", "8b", 0.0748, 0.6813, 0.799]}, "method": {"name": "r²SCAN supercell at one k-point, searched from several starting structures in PBEsol, corrected for its size, and set against HSE06's band edges", "program": "VASP 6.6.1, with our DFT code for the band edges and the permittivity, and pydefect 0.10.1 for the correction", "known_error": "Twenty-four acceptors' levels were 0.26 eV from measured ones on average, and mostly too deep; formation energies were 0.5 eV off for Schottky and Frenkel pairs, nearly all in halides, and a like calculation of neutral oxygen vacancies was 0.8 eV off."}, "notes": ["Only the nearest neighbours are listed, so longer bonds may be left out.", "The remaining notes are on the crystal's structure and ground state.", "The gap in r²SCAN is typically 20 to 30% too narrow, by our tests."], "caution": "Some of these results are doubtful; see the notes after them.", "values": {"host_band_gap_eV": 1.55, "stable_charges": [0, -1], "further_charges_may_be_stable": true, "transition_levels": [{"charges": "0/-1", "above_valence_band_eV": 0.55, "below_conduction_band_eV": 1.0}], "formation_energy_with_fermi_level_at_valence_band_top_eV": {"0": 1.88, "-1": 2.43}, "formation_energy_with_fermi_level_in_mid_gap_eV": 1.65, "growth_for_these_energies": {"favours_the_defect": "most", "chemical_potentials_from_elements_at_0_K_eV": {"C": 0.0, "P": 0.0}, "in_equilibrium_with": ["the phases into which the crystal would decompose, in its place", "elemental C", "elemental P"]}, "unpaired_electrons": {"0": 1, "-1": 0}, "capture_of_a_carrier": {"charge_before": 0, "captures": "electron", "zero_phonon_line_eV": 1.0, "relaxation_energy_eV": 0.36, "mean_phonon_energy_meV": 25, "huang_rhys_factor": null, "classical_barrier_to_nonradiative_capture_eV": 0.28, "emission_peak_if_radiative_eV": 0.64, "emission_width_at_300_K_eV": 0.33}}, "structure": {"cell": {"a": 5.021, "c": 14.531}, "sites": [["Zn", "4a", 0.1969, 0.1969, 0], ["P", "8b", 0.0122, 0.8988, 0.1251], ["P", "8b", 0.0748, 0.6813, 0.799]], "relaxed_in": "r²SCAN", "starting_structure": "a calculated one from the Materials Project"}, "ground_state": {"method": "r²SCAN", "program": "our DFT code", "energy_above_hull_meV_per_atom": 49, "magnetic_order": "none"}, "notes_on_the_results": {"notes": ["Charges from +1 to −1 were calculated, in a supercell of 80 atoms whose images lie 10.0 Å apart. There, at one mean-value k-point, away from Γ, VASP relaxed ten defect structures with PBEsol, and then, with r²SCAN, the best at each charge that the defect held. A relaxation stops, often at its first step in the second functional, once it is predicted to gain under 4 meV more in the first or 8 meV in the second, and that gain is counted. One that runs out of steps may have up to 50 meV left. The size correction (after Kumagai and Oba) uses a static permittivity of 18 to 76 by axis. Of two sites it is on the one that is lowest at a charge of −1, by 0.15 eV in PBEsol. Its other charges were started only there, and on another site its levels may differ.", "Aligned by the mean electrostatic potential, HSE06's valence-band top lies 0.26 eV below r²SCAN's, and its conduction-band bottom 0.14 eV above r²SCAN's, whose gap is 1.15 eV with the supercell's settings. Unless it is said below, a deep level stays put while those edges move, so its depth changes by that edge's shift.", "It isn't clear whether one of its orbitals shifts with a band edge from r²SCAN to HSE06, which leaves its donor level (between 1.08 and 1.55 eV below the conduction-band bottom) unsettled.", "At a charge of −1, it has 3 P at 1.86 to 1.89 Å and 1 Zn at 2.19 Å, where P had 3 P at 2.18 to 2.24 Å, and one Zn atom has moved 0.8 Å towards the defect's site. At a charge of 0, with one unpaired electron and 41% of the atoms' spin on one C, it has 3 P at 1.78 to 1.81 Å, where P had 3 P at 2.18 to 2.24 Å, and lies 0.6 Å off the site. At a charge of +1, it has 3 P at 1.75 to 1.82 Å, where P had 3 P at 2.18 to 2.24 Å, and lies 0.7 Å off the site.", "These energies put the crystal 49 meV per atom above its competing phases of other formulas, so it is taken as level with them, which narrows the chemical potentials' range or fixes them.", "At a charge of 0 the defect can capture an electron from the conduction-band bottom, which frees 1.00 eV. The atoms then move, by 12.0 amu^½ Å in mass-weighted distance, and give 0.36 eV to phonons, so the emission peaks at 0.64 eV. Of that relaxation, 0.12 eV is the correction for the cell's size, mostly for the ions' polarisation beyond it. The motion and its forces are only those within the cell. By the forces that set off that motion, the phonons' mean energy is 25 meV, and so the Huang–Rhys factor is 14. That makes the band 0.22 eV wide at half its height in the cold, and 0.33 eV at 300 K. The two states' parabolas cross 0.28 eV up, which is the classical barrier to capture without light. Any error in HSE06's gap passes into these energies. Stiff modes rule the phonons' mean energy, and far softer ones the atoms' motion, so that Huang–Rhys factor can't be trusted. In our tests in GaN, this method's emission peaks were 0.15 to 0.9 eV too low.", "The energy at a charge of +1 turns on whether one of its orbitals shifts with a band edge from r²SCAN to HSE06, so neither that nor its levels are settled. Whether a charge more positive than 0 is stable isn't known, since that turns on an energy that this method can't give.", "These numbers aren't settled, and are only for information. With the Fermi level at the valence-band top, the formation energy came out at 1.41 eV at a charge of +1. Counted from the valence-band top, the runs put the level (+1/0) at 0.47 eV."]}, "run_times": {"this_property": ["Our DFT code, r²SCAN single point (20 atoms, 32 k-points): 12 s on 4 vCPUs (AMD EPYC).", "Our DFT code, HSE06 single point with band energies (20 atoms, 50 k-points, bands at 4 k-points): 4.1 min on 16 vCPUs (AMD EPYC).", "Our DFT code, r²SCAN single point with band energies (20 atoms, 50 k-points, bands at 4 k-points): 13 s on 4 vCPUs (AMD EPYC).", "Our DFT code, r²SCAN DFPT Γ-point phonons, permittivity and Born charges with their ground state (20 atoms, 72 k-points, further k-points of its own for the field's response): 92 s on 16 vCPUs (AMD EPYC).", "Our DFT code, r²SCAN DFPT Γ-point phonons with their ground state (20 atoms, 256 k-points): 2.6 min on 16 vCPUs (AMD EPYC).", "pydefect, finite-size charge corrections, 11 runs: 2 to 4 s each on 4 vCPUs (AMD EPYC), summing to 32 s.", "Its runs, timed or not, include those on the perfect crystal, and any on an element, but not those behind its hull of competing phases."]}}